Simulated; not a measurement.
{"formula": "Sr3InCrO6", "space_group": "R-3c", "property": "altermagnetism and spin splitting", "method": {"name": "r²SCAN+U (U = 1 eV on Cr)", "program": "dft", "known_error": "Its classing of a given order agreed with a second analysis for all 137 antiferromagnets in our tests, and r²SCAN overstated the largest splitting by 40% in the one metal that we set against photoemission (Yang et al., arXiv:2405.12575)."}, "notes": ["A mean splitting is over a k-mesh with points where symmetry allows no splitting, which in our tests made it typically 5% too low, and can hide most of a small one.", "The search can miss an order that alternates from cell to cell, which would be no altermagnet. In our tests on 166 altermagnets that such a search had put below all other sorts of order, a missed one cut that lead by over 25% in a quarter of them, and lay below the altermagnet in two.", "The remaining notes are on the crystal's structure and ground state.", "In our tests on oxides, the gap in r²SCAN with a U missed measured ones by 0.5 eV on average, and was about as often too wide as too narrow.", "r²SCAN+U can choose the wrong magnetic order, or give one to a crystal that really has none."], "structure": {"cell": {"a": 9.693, "c": 11.169}, "sites": [["Sr", "18e", 0.3661, 0, 0.25], ["In", "6a", 0, 0, 0.25], ["Cr", "6b", 0, 0, 0], ["O", "36f", 0.0207, 0.1729, 0.3886]], "relaxed_in": "r²SCAN+U (U = 1 eV on Cr)", "starting_structure": "a calculated one from the Materials Cloud three-dimensional crystals database, as copied in the data set Massive Atomic Diversity"}, "values": {"is_altermagnet": true, "largest_spin_moment_within_a_sphere_μB": 2.43, "wave_type": "g", "mean_splitting_in_the_top_1_eV_of_filled_states_eV": 0.003, "mean_splitting_in_the_bottom_1_eV_of_empty_states_eV": 0.013, "largest_splitting_in_those_filled_states_eV": 0.023, "is_clearly_below_other_sorts_of_order": false, "best_other_order_less_best_altermagnet_meV_per_magnetic_atom": 0.2}, "ground_state": {"method": "r²SCAN+U", "program": "dft", "energy_above_hull_meV_per_atom": 0, "magnetic_order": "antiferromagnetic"}, "notes_on_the_results": {"notes": ["In the calculated order, spins are opposed in all of the Cr–Cr pairs at 5.58 Å and in all at 5.90 Å. The real crystal's pattern can be another.", "It is an altermagnet, of g-wave type. No translation or inversion takes one spin's atoms to the other's, but a twofold rotation does. So the two spins' bands are split, with a sign that changes across four surfaces through Γ. Of the orders that were searched, the best that isn't an altermagnet lies within 0.5 meV per Cr of it, which is too close to rank. That compares the best order of each sort on the structure and k-points of the search's rougher runs, and so leaves out what each gains by relaxing. Some planes of its magnetic atoms lie 4.8 Å apart, and with the spins reversed in every other period across those it would be no altermagnet. With no atom moved, that order lies within 0.5 meV per Cr of it, which is too close to rank. The energy that is given for the best other order counts that one too.", "The splittings leave out spin–orbit coupling, and are between each band and the same band of the other spin at its k-point. The largest splitting found in the top 1 eV of the filled states is 0.023 eV, between −0.10 and −0.08 eV from the valence top, at a point near k = (0.14, 0.43, 0.25). Bands are paired in order of energy, which understates a splitting where they cross. Here k is in the reciprocal axes of the conventional cell."]}, "run_times": {"this_property": ["r²SCAN+U single point (22 atoms, 32 k-points, spin-polarised): 25 s on 4 vCPUs (AMD EPYC).", "r²SCAN+U single point (44 atoms, 16 k-points, spin-polarised): 26 s on 16 vCPUs (AMD EPYC).", "Together these used 8.6 vCPU-minutes."]}}